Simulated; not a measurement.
{"reaction": "BH3(thf) → BH3 + THF", "what": "Loss of thf from trihydrido(tetrahydrofuran)boron as a neutral molecule, in the gas", "ligands": {"thf": "tetrahydrofuran"}, "about": "Each species is calculated as one uncharged molecule in vacuum, in its lowest form found, whatever its form in a real solid, liquid or vapour. Molecules are chosen to fill series, and some have never been made.", "series": ["Loss of thf from MH3(thf) as a neutral molecule, in the gas", "Loss of L from BH3L as a neutral molecule, in the gas", "Loss of thf from B(thf)Z3 as a neutral molecule, in the gas"], "method": {"program": "The DFT code, in Gaussian basis sets, with all electrons and scalar relativity (X2C).", "structures": "Shapes, conformers and spins were searched with the learned potential OrbMol-v2. The lowest few of each spin were then relaxed in PBE0-D3(BJ), which also gave the harmonic vibrations. That used x2c-TZVPPall on C and H, and the energies' basis on other atoms.", "energies": "Single points on those structures, each with a search for lower electronic states, in x2c-TZVPPall (quadruple zeta from K on) with added diffuse functions, and with no counterpoise correction. Open shells are unrestricted, and so is a singlet where that lowers it. Each species has the spin that is lowest in ωB97M-V, which is the main method. ωB97M(2) is a double hybrid.", "CCSD(T)": "On restricted Hartree–Fock orbitals, in x2c-TZVPPall, plus MP2's change on going to x2c-QZVPPall with added diffuse functions. Hf to Hg instead have cc-pwCVTZ-PP and cc-pwCVQZ-PP, with core potentials. The valence is correlated, with any shells just under it, and the rest is frozen. It isn't extrapolated to a complete basis.", "thermal_terms": "An ideal gas at 1 bar, of rigid rotors with PBE0-D3(BJ)'s unscaled harmonic vibrations. The entropy of modes under about 100 cm⁻¹ is damped by Grimme's formula. Only one conformer counts, so entropies and free energies of floppy molecules are rough. All the methods share these terms, and the spin–orbit shift.", "charges_and_bond_orders": "Intrinsic charges and spin populations come from the DFT code's own form of intrinsic atomic orbitals, and bond orders are Wiberg–Mayer indices in similar orbitals.", "spin_orbit_coupling": "Only degenerate radicals' first-order lowering is counted, from their PBE0 orbitals, or for a free atom from the DFT code's built-in PBE atom."}, "check_against_measurements": "On 25 measured binding enthalpies of neutral ligands (mostly CO on transition metals, and amines and ethers on group 13), ωB97M-V is off by a mean of 13 kJ/mol (12%), and misses the marks that were set beforehand. Its changes between like molecules are 52% off, and 23 of the 27 clear ones have the right sign. The other methods' mean errors are PBE0-D3(BJ) 14% (a miss), r²SCAN-D4 17% (a miss), ωB97M(2) 27% (a miss), CCSD(T) 9.9% on 18. CCSD(T)'s leaves out 2 cases with a free Cu atom or opposed spins, withheld by a rule made after this check showed that such values can be far off.", "check_of_the_search": "Of 139 random reactions that were searched again, with 2.5 times the effort and other random starts, 0 of 263 species and 2 of 32 saddles came out over 4 kJ/mol lower. The largest fall in a barrier was 41 kJ/mol (13%). The reaction enthalpies moved by a mean of 0.1 kJ/mol (0.04%). That leaves out 1 whose repeat hadn't ended.", "products_less_reactants": {"enthalpy_at_298_K_kJ_per_mol": {"ωB97M-V": 88.2, "PBE0-D3(BJ)": 92.3, "r²SCAN-D4": 92.5, "ωB97M(2)": 89.2, "CCSD(T)": 86.4}, "agreement": "The 5 values agree on its sign. They span 6 kJ/mol, or 7% of ωB97M-V's.", "its_parts_kJ_per_mol": {"ωB97M-V electronic energy": 101.8, "spin–orbit shift": 0.0, "PBE0-D3(BJ) zero-point energy": -18.3, "heating to 298 K": 4.8}, "PBE0-D3(BJ)_entropy_at_298_K_J_per_mol_K": 148, "ωB97M-V_Gibbs_energy_at_1_bar_kJ_per_mol": {"298 K": 44, "500 K": 14, "700 K": -16}, "D3(BJ)_dispersion's_part_of_PBE0's_value_kJ_per_mol": 8.2}, "the_broken_bond_in_PBE0-D3(BJ)": {"ligand": "thf", "distances_Å": {"B–O": 1.613}, "bond_order": 0.62, "relaxed_force_constant_N_per_m": 154, "ligand's_intrinsic_charge_e": 0.38, "ligand's_Bader_charge_e": 0.04, "electronic_energy_to_part_the_unrelaxed_fragments_kJ_per_mol": 158, "their_relaxation_afterwards_kJ_per_mol": {"the rest": -48, "the ligand": -5}}, "ceilings_on_the_rate": {"method": "A rough ceiling, as no path was searched: the equilibrium constant, times the rate at which the two products would rejoin if every collision of hard spheres 5 Å across did so, and at most kT/h. A barrier to rejoining, a change of spin or the need to line up makes the real rate lower, perhaps by powers of ten. It's the forward rate alone, in the high-pressure limit, so a small molecule at a reactor's pressure can be far slower, and a surface far faster. The rates aren't checked against measurements, and an error of 10 kJ/mol changes one 8-fold at 300 °C. The methods share their entropies, whose error can be tenfold too, and isn't in the spread.", "200 °C": {"log10_of_the_rate_per_s": {"ωB97M-V": 8.1, "PBE0-D3(BJ)": 7.6, "r²SCAN-D4": 7.6, "ωB97M(2)": 8.0, "CCSD(T)": 8.3}, "spread_across_methods_in_powers_of_ten": 0.7, "in_ωB97M-V": {"set_by": "the products' parting", "ΔH_kJ_per_mol": 88, "log10_of_the_prefactor_of_exp(−ΔH/RT)_per_s": 17.8}}, "300 °C": {"log10_of_the_rate_per_s": {"ωB97M-V": 9.7, "PBE0-D3(BJ)": 9.3, "r²SCAN-D4": 9.3, "ωB97M(2)": 9.6, "CCSD(T)": 9.9}, "spread_across_methods_in_powers_of_ten": 0.6, "in_ωB97M-V": {"set_by": "the products' parting", "ΔH_kJ_per_mol": 87, "log10_of_the_prefactor_of_exp(−ΔH/RT)_per_s": 17.7}}, "400 °C": {"log10_of_the_rate_per_s": {"ωB97M-V": 10.9, "PBE0-D3(BJ)": 10.6, "r²SCAN-D4": 10.5, "ωB97M(2)": 10.8, "CCSD(T)": 11.0}, "spread_across_methods_in_powers_of_ten": 0.5, "in_ωB97M-V": {"set_by": "the products' parting", "ΔH_kJ_per_mol": 86, "log10_of_the_prefactor_of_exp(−ΔH/RT)_per_s": 17.6}}}, "species": [{"species": "BH3(thf)", "name": "trihydrido(tetrahydrofuran)boron", "formula": "C4H11BO", "spin": "singlet", "starts_relaxed": {"by the learned potential": 32, "by DFT, until clearly higher": 2}, "in_PBE0-D3(BJ)": {"bonds_to_the_centre": [{"ligand": "H", "count": 3, "distances_Å": {"B–H": 1.207}, "bond_order": 0.98, "relaxed_force_constant_N_per_m": 342, "ligand's_intrinsic_charge_e": -0.01}, {"ligand": "thf", "count": 1, "distances_Å": {"B–O": 1.613}, "bond_order": 0.62, "relaxed_force_constant_N_per_m": 154, "ligand's_intrinsic_charge_e": 0.38}], "angles_degrees": {"H–B–H": [114, 115], "H–B–O": [104]}, "centre's_charge_e": {"intrinsic": -0.33, "Bader": 1.88}, "dipole_moment_D": 5.47, "highest_filled_level_eV": -7.67, "orbital_gap_eV": 7.25, "zero_point_energy_kJ_per_mol": 394.3, "entropy_at_298_K_J_per_mol_K": 337, "strongest_harmonic_infrared_bands_[cm⁻¹,km/mol]": [[928, 100], [1192, 102], [2425, 87], [2502, 198], [2538, 193]], "atoms_Å": "B 0.000 0.000 0.000; H -0.045 1.114 0.463; H -0.323 -0.080 -1.160; H -0.490 -0.855 0.713; C 3.384 -1.801 -0.223; C 3.587 -0.923 1.030; C 2.228 -0.283 1.268; O 1.574 -0.351 -0.012; C 1.915 -1.635 -0.563; H 3.628 -2.848 -0.043; H 4.011 -1.450 -1.041; H 3.897 -1.504 1.898; H 4.348 -0.166 0.849; H 1.615 -0.841 1.982; H 2.249 0.765 1.553; H 1.279 -2.383 -0.080; H 1.681 -1.594 -1.623"}}, {"species": "BH3", "name": "borane", "formula": "H3B", "spin": "singlet", "starts_relaxed": {"by the learned potential": 16, "by DFT, until clearly higher": 3}, "in_PBE0-D3(BJ)": {"bonds_to_the_centre": [{"ligand": "H", "count": 3, "distances_Å": {"B–H": 1.193}, "bond_order": 1.0, "relaxed_force_constant_N_per_m": 381, "ligand's_intrinsic_charge_e": 0.03}], "angles_degrees": {"H–B–H": [120]}, "centre's_charge_e": {"intrinsic": -0.08, "Bader": 1.89}, "dipole_moment_D": 0.0, "highest_filled_level_eV": -9.92, "orbital_gap_eV": 7.94, "zero_point_energy_kJ_per_mol": 68.6, "entropy_at_298_K_J_per_mol_K": 188, "strongest_harmonic_infrared_bands_[cm⁻¹,km/mol]": [[1148, 78], [1192, 23], [2695, 246]], "atoms_Å": "B 0.000 0.000 0.000; H 0.316 -0.720 -0.897; H -0.012 1.182 -0.160; H -0.305 -0.462 1.056"}}, {"species": "THF", "name": "tetrahydrofuran", "formula": "C4H8O", "smiles": "C1CCOC1", "spin": "singlet"}], "run_times": ["search over shapes, conformers and spins, with the learned potential OrbMol-v2, 3 runs (4 to 17 atoms): 13 to 54 s each on 4 vCPUs (AMD EPYC, Intel Xeon).", "PBE0-D3(BJ) relaxations and vibrations, in the DFT code (17 atoms): 56 s on 8 vCPUs (AMD EPYC).", "single points in four functionals, with PBE0's charges and bond orders, in the DFT code (17 atoms): 62 s on 8 vCPUs (AMD EPYC).", "PBE0-D3(BJ) relaxations and vibrations, in the DFT code, 2 runs (4 to 13 atoms): 7 to 22 s each on 4 vCPUs (AMD EPYC).", "single points in four functionals, with PBE0's charges and bond orders, in the DFT code, 2 runs (4 to 13 atoms): 12 to 46 s each on 4 vCPUs (AMD EPYC).", "CCSD(T) in a triple-zeta basis, and MP2 in a quadruple-zeta one, in the DFT code, 2 runs (13 to 17 atoms): 18 to 94 s each on 16 vCPUs (AMD EPYC, Intel Xeon).", "CCSD(T) in a triple-zeta basis, and MP2 in a quadruple-zeta one, in the DFT code (4 atoms): 3 s on 4 vCPUs (AMD EPYC).", "PBE0-D3(BJ) single points of the two unrelaxed fragments, in the DFT code (13 atoms): 9 s on 4 vCPUs (AMD EPYC)."]}